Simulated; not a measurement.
{"formula": "Ru2GaGe", "space_group": "P4/mmm", "property": "Bader charges", "method": {"name": "r²SCAN, with Bader's analysis of the density", "program": "our DFT code", "known_error": "In our tests on over 100 crystals, our DFT code's and VASP's mean charges of an element differed by 0.01 e in the median, and by about 0.3 e at most, in perchlorates, where our DFT code's match a calculation with all the electrons."}, "notes": ["A Bader charge is not an oxidation state: in a salt it's usually smaller, and in an alloy it also counts how the atoms share the space.", "Our own script averages the atoms' charges, and gives any maximum of the density on a bond between two like atoms of a non-metal or metalloid to those atoms.", "Electrons between the atoms, as in an electride, count as an atom's unless the density has a maximum there."], "caution": "The crystal's structure or ground state is in some doubt; see the notes after the results.", "structure": {"cell": {"a": 4.242, "c": 2.999}, "sites": [["Ru", "2e", 0, 0.5, 0.5], ["Ga", "1a", 0, 0, 0], ["Ge", "1c", 0.5, 0.5, 0]], "relaxed_in": "r²SCAN", "starting_structure": "a calculated one from the Open Quantum Materials Database"}, "values": {"mean_charges_e": {"Ru": -0.49, "Ga": 0.62, "Ge": 0.35}, "mean_basin_volumes_Å3": {"Ru": 15.6, "Ga": 10.5, "Ge": 12.2}}, "ground_state": {"method": "r²SCAN", "program": "our DFT code", "energy_above_hull_meV_per_atom": 8, "magnetic_order": "none"}, "notes_on_the_results": {"notes": ["The remaining notes are on the crystal's structure and ground state.", "Another structure of this formula, one from the Materials Project in space group Fm-3m, lies 7 meV per atom below the crystal."]}, "run_times": {"this_property": ["Our DFT code, r²SCAN single point with Bader charges (4 atoms, 3,630 k-points): 28 s on 4 vCPUs (Intel Xeon)."]}}